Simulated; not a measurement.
{"formula": "Cs3Tm2BiTe6", "space_group": "C2/m", "property": "electric field gradients and quadrupole couplings", "method": {"name": "r²SCAN+rVV10", "program": "our DFT code", "known_error": "In our tests on 74 crystals, 83 quadrupole couplings of various elements lay typically 10% from the measured ones, and within 25% four times in five, though small ones can be far off."}, "notes": ["The gradients are for atoms at rest. Vzz is the tensor's principal value of largest size. A coupling is the size of eQVzz/h, for the isotope's tabulated quadrupole moment Q (Stone, IAEA, INDC(NDS)-0833, 2021, and for Bi arXiv:2503.19488). A site's number counts its element's sites in the structure's order. The gradients are calculated with harder PAW data than usual, which can change the gradients at elements other than Bi by about a tenth.", "Spin–orbit coupling is left out, which can move the gradients at and beside Bi and Te. In our tests it moved some heavy elements' by next to nothing, and Bi's in Bi₂Se₃ by over half.", "Any hyperfine field from the 4f moments of Tm is left out.", "The remaining notes are on the crystal's structure and ground state.", "Tm is calculated as trivalent, with its 4f electrons held in the core, so their moment and levels are left out. Its PAW file is pslibrary's, regenerated with an added f projector that was set by agreement with VASP.", "Tm's empty 4f level may really lie below the conduction band, and narrow the gap.", "Without spin–orbit coupling, the gap in r²SCAN+rVV10 of a compound of Pb, Bi or Po can be far wider than the real one, as it is in PbTe and Bi₂Te₃.", "With spin–orbit coupling a gap in r²SCAN+rVV10 is usually too narrow, so it needn't be nearer the real one than the gap without.", "The ground state's values with spin–orbit coupling are our DFT code's without it, plus the changes that VASP finds in r²SCAN, since our DFT code can't add it with our PAW files that hold 4f electrons in the core."], "caution": "The crystal's structure or ground state is in some doubt; see the notes after the results.", "values": {"sites": {"Cs1": {"Vzz_1e21_V_per_m2": -10.6, "asymmetry": 0.09, "isotope": "133Cs", "quadrupole_coupling_size_MHz": 0.882, "highest_NQR_line_MHz": 0.189}, "Cs2": {"Vzz_1e21_V_per_m2": -10.6, "asymmetry": 0.05, "isotope": "133Cs", "quadrupole_coupling_size_MHz": 0.882, "highest_NQR_line_MHz": 0.189}, "Tm": {"Vzz_1e21_V_per_m2": null}, "Bi": {"Vzz_1e21_V_per_m2": -8.23, "asymmetry": 0.05, "Vzz_axis": "at 57° to its shortest bond (to Te)", "isotope": "209Bi", "quadrupole_coupling_size_MHz": 84.0, "highest_NQR_line_MHz": 14.0}, "Te1": {"Vzz_1e21_V_per_m2": 19.9, "asymmetry": 0.13}, "Te2": {"Vzz_1e21_V_per_m2": 19.9, "asymmetry": 0.12}}}, "structure": {"cell": {"a": 7.798, "b": 13.504, "c": 9.203, "beta": 106.39}, "sites": [["Cs", "2a", 0, 0, 0], ["Cs", "4g", 0, 0.3362, 0], ["Tm", "4h", 0, 0.167, 0.5], ["Bi", "2d", 0, 0.5, 0.5], ["Te", "4i", 0.2214, 0, 0.6893], ["Te", "8j", 0.2343, 0.3293, 0.6905]], "relaxed_in": "r²SCAN+rVV10", "starting_structure": "a calculated one from the Alexandria database"}, "ground_state": {"method": "r²SCAN+rVV10", "program": "our DFT code", "energy_above_hull_meV_per_atom": 3, "magnetic_order_without_4f_moments": "none"}, "notes_on_the_results": {"notes": ["In 10²¹ V/m², Vzz comes out as +1.66 (asymmetry 0.08) at Tm. That isn't given as a value, since the 4f electrons are frozen as a round shell, which leaves out their own gradient.", "By Löwdin's projections, Bi's p orbital along the axis of Vzz holds 0.84 electrons, and the two across it 0.80 each on average. These counts move charge from anions to cations, so they compare only between sites with like neighbours, and to about 0.03 electron. In our tests an imbalance of under 0.2 electron followed the gradient poorly.", "The remaining notes are on the crystal's structure and ground state.", "The ground state's band edges weren't searched for again with spin–orbit coupling, so its gap with that may be too wide."]}, "run_times": {"this_property": ["Our DFT code, r²SCAN+rVV10 single point with electric field gradients (12 atoms, 100 k-points, 800 eV cutoff): 53 s on 16 vCPUs (Intel Xeon).", "Our DFT code, r²SCAN+rVV10 single point (12 atoms, 100 k-points): 67 s on 16 vCPUs (Intel Xeon).", "Together these used 32 vCPU-minutes."]}}